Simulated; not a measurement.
{"formula": "TiVCo2", "space_group": "P4/mmm", "property": "relaxed structure and formation energy", "method": {"name": "r²SCAN", "program": "dft", "known_error": "On magnetic metals in our tests, it missed measured formation enthalpies by 0.08 eV per atom and volumes by 2% on average. Its competing phases and elements may have used any of our builds. Put on one zero, their energies agreed within 0.13 meV per atom in nine of ten, but about one magnetic run in fifty ended in another state."}, "notes": ["A learned potential took the relaxation's first steps, and DFT finished it. No distortion of lower symmetry was looked for, except any that an order of spins or orbitals brings, so the crystal may be unstable against one.", "The hull is built from a list of measured and predicted phases of these elements, in the same method. Most of those were relaxed by a learned potential and then loosely by DFT, which in a few left the potential's cell as it was.", "In our tests the cohesive energies of 22 transition metals missed by 0.4 eV per atom on average, and a compound carries its elements' errors in proportion.", "The states at the Fermi level are averaged over about 0.1 eV.", "The formation energy is relative to ω-Ti (lower in r²SCAN than its usual form), bcc V and ferromagnetic fcc Co (lower in r²SCAN than its usual form).", "r²SCAN puts the magnetic metals Cr, Fe and Co too low in energy beside many of their compounds, so one that has been made can seem unstable, most of all where that element is among its competing phases. In our tests, the formation energies of CoSb, Co₂P, Zr₂Co, HfCo₂, FeGe, FeSi and Cr₃Si lay about 0.1 to 0.2 eV per atom above measured ones, but those of Pt's alloys with Cr or Fe (CrPt₃, FePt, FePt₃ and Fe₃Pt) lay about as far below.", "r²SCAN can give a metal moments that are too large, or that the real one lacks, and can choose the wrong order."], "caution": "Some of these results are doubtful; see the notes after them.", "structure": {"cell": {"a": 4.148, "c": 2.951}, "sites": [["Ti", "1a", 0, 0, 0], ["V", "1c", 0.5, 0.5, 0], ["Co", "2e", 0, 0.5, 0.5]], "relaxed_in": "r²SCAN", "before_relaxation": {"source": "a calculated one from the Alexandria database", "space_group": "P4/mmm", "cell": {"a": 4.148, "c": 2.953}, "sites": [["Ti", "1a", 0, 0, 0], ["V", "1c", 0.5, 0.5, 0], ["Co", "2e", 0, 0.5, 0.5]]}}, "values": {"formation_energy_eV_per_atom": -0.27, "energy_above_hull_meV_per_atom": 12, "cohesive_energy_eV_per_atom": 4.97, "band_gap_eV": 0.0, "states_at_fermi_level_per_eV_per_atom": 0.76, "unenhanced_sommerfeld_coefficient_mJ_per_K2_per_mol_of_atoms": 1.78, "density_g_per_cm3": 7.09, "volume_Å3_per_atom": 12.69, "magnetic_order": "ferromagnetic", "kind_of_order_is_decided_in_this_method": true, "net_moment_μB_per_formula_unit": 3.07, "dimensions_of_bonding": 3, "is_polar": false, "nearest_neighbours_Å": {"Ti–Co": 2.55, "V–Co": 2.55}, "neighbours": {"Ti": "8 Co at 2.55 Å, 4 V at 2.93 Å and 2 Ti at 2.95 Å", "V": "8 Co at 2.55 Å, 4 Ti at 2.93 Å and 2 V at 2.95 Å", "Co": "4 Ti at 2.55 Å, 4 V at 2.55 Å and 6 Co (4 at 2.93 and 2 at 2.95 Å)"}, "lowest_mixture_of_other_formulas": [{"formula": "TiCo", "space_group": "Pm-3m", "share_of_atoms": 0.5, "formation_energy_eV_per_atom": -0.408, "structure_is_from": "the Materials Project"}, {"formula": "VCo", "space_group": "Pm-3m", "share_of_atoms": 0.5, "formation_energy_eV_per_atom": -0.155, "structure_is_from": "the Materials Project"}], "energy_above_that_mixture_meV_per_atom": 12}, "notes_on_the_results": {"notes": ["Another structure of this formula, one built by analogy with a form of TiMnCo₂, in space group Fm-3m, lies 5 meV per atom above the crystal, which counts as a tie, and has nearly the same volume."]}, "run_times": {"relaxation_and_ground_state": ["The learned potential PET-OMat, first guess at the structure, which DFT may not use (4 atoms): 11 s on 4 vCPUs (AMD EPYC).", "r²SCAN single point, 2 runs (4 atoms, spin-polarised): 11 s (160 k-points) and 28 s (882 k-points, light settings) on 4 vCPUs (Intel Xeon).", "r²SCAN relaxation (4 atoms, 784 k-points, spin-polarised, 6 steps): 22 s on 4 vCPUs (Intel Xeon).", "r²SCAN relaxation, 4 runs (spin-polarised): from 25 s (8 atoms, 8×8×8 k-mesh, 7 steps) to 63 s (16 atoms, 240 k-points, 6 steps) on 16 vCPUs (Intel Xeon), summing to 2.7 min.", "r²SCAN single point, 12 runs (light settings): from 9 s (4 atoms, 882 k-points) to 46 s (8 atoms, 448 k-points, spin-polarised) on 4 vCPUs (Intel Xeon), summing to 4.3 min.", "r²SCAN single point, 4 runs (spin-polarised): from 14 s (8 atoms, 8×8×8 k-mesh, light settings) to 31 s (16 atoms, 420 k-points) on 16 vCPUs, summing to 94 s.", "r²SCAN single point with band energies (4 atoms, 4,312 k-points, bands at 375 k-points, spin-polarised): 17 s on 16 vCPUs (Intel Xeon).", "Together these used 94 vCPU-minutes."]}}